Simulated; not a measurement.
{"formula": "Cd2SnO4", "space_group": "Pbam", "property": "spin–orbit splittings at the band edges", "method": {"name": "r²SCAN with spin–orbit coupling", "program": "dft", "known_error": "In our tests on 11 semiconductors with no atom heavier than tellurium, r²SCAN's split-off energies were typically 5% under the measured ones (in Carrier and Wei, arXiv:cond-mat/0403409), while its gaps are usually too narrow, and its spin splittings have had only one test against measurement (Sakano et al., arXiv:1205.3005)."}, "notes": ["The bands, and so the gap, were made self-consistent with spin–orbit coupling, with no atom moved.", "The crystal has an inversion, which with time reversal keeps every level twofold, so no band's spins are split.", "Coordinates of k are in the reciprocal axes of the conventional cell.", "The remaining notes are on the crystal's structure and ground state.", "The gap of an oxide of Zn, Cd, In or tetravalent Sn in r²SCAN is often half the real one."], "values": {"r²SCAN_gap_without_the_coupling_eV": 1.13, "r²SCAN_gap_with_the_coupling_eV": 1.13, "valence_top_at": "near k = (0, 0.17, 0.5)", "conduction_bottom_at": "Γ", "valence_spin_splitting_meV": 0, "valence_spin_splitting_coefficient_α_eV_Å": 0, "conduction_spin_splitting_meV": 0, "conduction_spin_splitting_coefficient_α_eV_Å": 0}, "structure": {"cell": {"a": 5.586, "b": 9.935, "c": 3.2}, "sites": [["Cd", "4g", 0.06, 0.3233, 0], ["Sn", "2b", 0, 0, 0.5], ["O", "4g", 0.2343, 0.0408, 0], ["O", "4h", 0.1361, 0.8082, 0.5]], "relaxed_in": "r²SCAN", "starting_structure": "a measured one from the Crystallography Open Database"}, "ground_state": {"method": "r²SCAN", "program": "dft", "energy_above_hull_meV_per_atom": 0, "magnetic_order": "none"}, "notes_on_the_results": {"notes": ["Without the coupling, neither edge is a threefold level that lies clear of the other bands, so no split-off energy is given."]}, "run_times": {"this_property": ["r²SCAN+SOC single point with band energies (14 atoms, 60 k-points, with a search for the band edges over many further k-points): 14 s on 16 vCPUs (AMD EPYC)."]}}